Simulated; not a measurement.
{"formula": "LiCuPa2Se6", "space_group": "P1", "property": "relaxed structure and formation energy", "method": {"name": "r²SCAN+rVV10", "program": "dft", "known_error": "On compounds of Pa to Cm in our tests, with or without rVV10, it missed over 50 measured formation enthalpies by 0.07 to 0.08 eV per atom and 147 volumes by 2.2% on average. Its competing phases and elements may have used any of our builds. Put on one zero, their energies agreed within 0.13 meV per atom in nine of ten, but about one magnetic run in fifty ended in another state."}, "notes": ["The values with spin–orbit coupling rest on a further run, with no atom moved. All the others leave it out. With Pa to Cm we haven't tested the coupling's effect on the formation energy against measurement, and it can differ much between functionals and between programs.", "The hull is built from a list of measured and predicted phases of these elements, in the same method. Most of those were relaxed by a learned potential and then loosely by DFT, which in a few left the potential's cell as it was.", "In our tests the cohesive energies of 22 transition metals missed by 0.4 eV per atom on average, and a compound carries its elements' errors in proportion.", "In our tests the cohesive energies of Th to Cm missed by up to 1 eV per atom.", "A label such as Pa1 counts that element's sites, in the structure's order.", "The formation energy is relative to bcc Li, fcc Cu, tetragonal Pa and trigonal Se.", "Our list of phases has no other structure of this formula, so none was compared.", "Few compounds of Pa have been made, so a missing competing phase is likelier than usual.", "Protactinium has no stable isotope, so this crystal is radioactive.", "r²SCAN+rVV10 puts Cu's and Ag's filled d levels too high, so such a compound's gap is typically 0.6 to 1.1 eV too narrow, and can close.", "With spin–orbit coupling a gap in r²SCAN+rVV10 is usually too narrow, so it needn't be nearer the real one than the gap without."], "caution": "Some of these results are doubtful; see the notes after them.", "values": {"formation_energy_eV_per_atom": -1.22, "energy_above_hull_meV_per_atom": 91, "cohesive_energy_eV_per_atom": 4.79, "band_gap_eV": 1.29, "gap_is_direct": false, "least_direct_gap_eV": 1.36, "density_g_per_cm3": 6.42, "volume_Å3_per_atom": 26.03, "magnetic_order": "none", "formation_energy_with_spin_orbit_eV_per_atom": -1.232, "band_gap_with_spin_orbit_eV": 1.06, "least_direct_gap_with_spin_orbit_eV": 1.13, "dimensions_of_bonding": 3, "is_polar": true, "nearest_neighbours_Å": {"Cu–Se": 2.34, "Li–Se": 2.6, "Pa–Se": 2.73}, "neighbours": {"Li": "6 Se at 2.60 to 2.97 Å [LiSe₆ octahedron, uneven bonds, angles 82 to 103°]", "Cu": "3 Se (2 at 2.34 and 1 at 2.38 Å) and 2 Pa at 3.18 Å [CuSe₃, with angles of 112 and 126°]", "Pa1 and Pa2": "6 Se at 2.73 to 2.80 Å and 1 Cu at 3.18 Å [PaSe₆ octahedron, angles 86 to 95°]", "Se1, Se2 and Se3": "2 Pa at 2.73 to 2.76 Å and 1 Li at 2.60 to 2.82 Å", "Se4, Se5 and Se6": "1 Cu at 2.34 to 2.38 Å, 1 Li at 2.66 to 2.97 Å and 2 Pa at 2.79 to 2.80 Å"}, "shortest_distances_of_other_pairs_Å": {"Li–Pa": 3.46, "Li–Cu": 3.85}, "lowest_mixture_of_other_formulas": [{"formula": "CuPaSe3", "space_group": "Cmcm", "share_of_atoms": 0.5, "formation_energy_eV_per_atom": -1.121, "structure_is_from": "Alexandria"}, {"formula": "Li3PaSe4", "space_group": "P2/c", "share_of_atoms": 0.267, "formation_energy_eV_per_atom": -1.506, "structure_is_from": "Alexandria"}, {"formula": "Pa2Se5", "space_group": "C2/c", "share_of_atoms": 0.233, "formation_energy_eV_per_atom": -1.496, "structure_is_from": "Alexandria"}], "energy_above_that_mixture_meV_per_atom": 91}, "structure": {"cell": {"a": 6.806, "b": 6.831, "c": 7.576, "alpha": 62.6, "beta": 62.88, "gamma": 60.72}, "sites": [["Li", "1a", 0, 0, 0], ["Cu", "1a", 0.663, 0.581, 0.4097], ["Pa", "1a", 0.1637, 0.2026, 0.461], ["Pa", "1a", 0.6561, 0.7168, 0.9499], ["Se", "1a", 0.074, 0.7957, 0.7155], ["Se", "1a", 0.255, 0.616, 0.2177], ["Se", "1a", 0.3905, 0.1241, 0.7203], ["Se", "1a", 0.5716, -0.0273, 0.1936], ["Se", "1a", 0.7535, 0.4398, 0.7195], ["Se", "1a", 0.8976, 0.3095, 0.2143]], "relaxed_in": "r²SCAN+rVV10", "before_relaxation": {"source": "a calculated one from the Alexandria database", "space_group": "P1", "cell": {"a": 6.985, "b": 7.074, "c": 7.636, "alpha": 62.49, "beta": 62.81, "gamma": 61.02}, "sites": [["Li", "1a", 0, 0, 0], ["Cu", "1a", 0.6997, 0.6239, 0.3918], ["Pa", "1a", 0.1595, 0.2308, 0.4601], ["Pa", "1a", 0.6469, 0.7442, 0.9531], ["Se", "1a", 0.0396, 0.851, 0.7082], ["Se", "1a", 0.263, 0.627, 0.2159], ["Se", "1a", 0.3757, 0.1322, 0.7307], ["Se", "1a", 0.5584, 0.0025, 0.1908], ["Se", "1a", 0.7693, 0.473, 0.7134], ["Se", "1a", 0.901, 0.3558, 0.2044]]}}, "notes_on_the_results": {"notes": ["DFT reaches this structure both by itself and after a learned potential has taken the relaxation's first steps. No distortion of lower symmetry was looked for, except any that an order of spins or orbitals brings, so the crystal may be unstable against one.", "The crystal's relaxation moved far from the starting structure.", "Through its 6 Se, Li shares a face with 1 Pa, edges with 3 Pa, and corners with 3 Cu and 3 Pa. Through its 3 Se, Cu shares edges with 2 Pa, and corners with 3 Li and 2 Pa. Through its 6 Se, Pa1 shares a face with 1 Li, an edge with 1 Cu, and corners with 3 Li, 1 Cu and 6 Pa (Pa–Se–Pa 131 to 136°). Through its 6 Se, Pa2 shares edges with 3 Li and 1 Cu, and corners with 1 Cu and 6 Pa (Pa–Se–Pa 131 to 136°).", "No moments survive from a start with parallel spins.", "The band gap is indirect, from a point near k = (0.43, 0.16, 0.16) to Γ. The least direct gap lies at a point near k = (0.45, 0.19, 0.19). Here k is in the reciprocal axes of the conventional cell."]}, "run_times": {"relaxation_and_ground_state": ["The learned potential PET-MAD, first guess at the structure, which DFT may not use (10 atoms): 18 s on 4 vCPUs (AMD EPYC).", "r²SCAN+rVV10 single point, 3 runs (10 atoms): from 12 s (48 k-points, spin-polarised) to 24 s (168 k-points) on 16 vCPUs (Intel Xeon), summing to 58 s.", "r²SCAN+rVV10 single point (10 atoms, 3×3×3 k-mesh): 28 s on 4 vCPUs (Intel Xeon).", "r²SCAN+rVV10 relaxation, 2 runs (10 atoms): 18 s (3×3×3 k-mesh, 6 steps) and 62 s (100 k-points, 10 steps) on 16 vCPUs (Intel Xeon).", "r²SCAN+rVV10 single point with band energies, 2 runs (10 atoms, 48 k-points): 16 s (bands at 30 k-points) and 23 s (bands at 113 k-points) on 16 vCPUs (Intel Xeon).", "r²SCAN+rVV10 single point with band energies (10 atoms, 48 k-points, bands at 23 k-points): 62 s on 4 vCPUs (Intel Xeon).", "r²SCAN+rVV10+SOC single point with band energies, 2 runs (10 atoms, 3×3×3 k-mesh): 23 s (bands at 14 k-points) and 34 s (with a search for the band edges over many further k-points) on 16 vCPUs (Intel Xeon).", "Together these used 70 vCPU-minutes."]}}